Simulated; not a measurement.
{"formula": "Cu12Sb4S13", "space_group": "I-43m", "property": "relaxed structure and ground state", "method": {"name": "r²SCAN0", "program": "dft", "in_general": "The crystal is relaxed with density functional theory in a plane-wave PAW code, using r²SCAN0, a hybrid of r²SCAN with a quarter of exact exchange, with spin. DFT starts from a learned potential's guess (PET-MAD or PET-OMat) where that lies near the starting structure, and from the starting structure too where the guess goes far. A few collinear magnetic orders are tried wherever a moment survives, and the relaxation keeps the starting symmetry unless such an order lowers it. All this is at 0 K, for perfectly ordered crystals, without zero-point energy, spin–orbit coupling, a Hubbard U or long-range dispersion forces. Here r²SCAN relaxes each crystal first and searches its magnetic orders. r²SCAN0 then relaxes it again on a coarser k-mesh, and its energy is corrected to the usual mesh by the change that r²SCAN shows between the two. In HSE06, where we tested it, that leaves an error of about 2 meV per atom in an insulator, and up to 20 in a metal. Where both functionals give a crystal no moments and a gap of over 0.15 eV, and r²SCAN shows that the coarser mesh displaces its structure, that is corrected in the same way."}, "notes": ["r²SCAN0 began from r²SCAN's result, and ran on a coarser k-mesh. Its energy is corrected to the usual mesh by the change that r²SCAN shows between the two, which in a metal leaves it uncertain by 5 to 20 meV per atom."], "structure": {"cell": {"a": 10.35}, "sites": [["Cu", "12d", 0.25, 0.5, 0], ["Cu", "12e", 0.2206, 0, 0], ["Sb", "8c", 0.2323, 0.2323, 0.2323], ["S", "2a", 0, 0, 0], ["S", "24g", 0.1167, 0.1167, 0.6362]], "relaxed_in": "r²SCAN0", "starting_structure": "a measured one from the Crystallography Open Database", "before_relaxation": {"space_group": "I-43m", "cell": {"a": 10.329}, "sites": [["Cu", "12d", 0.25, 0.5, 0], ["Cu", "12e", 0.2178, 0, 0], ["Sb", "8c", 0.2313, 0.2313, 0.2313], ["S", "2a", 0, 0, 0], ["S", "24g", 0.116, 0.116, 0.6369]]}}, "values": {"volume_Å3_per_atom": 19.11, "density_g_per_cm3": 4.99, "formation_energy_eV_per_atom": -0.371, "band_gap_eV": 0.0, "magnetic_order": "ferromagnetic", "net_spin_moment_μB_per_formula_unit": 2.0, "largest_atomic_spin_moment_μB": 0.14}, "measured": ["Measured at 295 K: a = 10.329 Å (Pfitzner et al., Acta Crystallographica B, 1997; COD 2101864). The relaxed volume is 0.6% larger. In the measured cell, the relaxed fractional coordinates put every atom within 0.03 Å of its measured place."], "notes_on_the_results": {"notes": ["Relaxed Cu₁₂Sb₄S₁₃: space group I-43m, 29 atoms in the primitive cell, 19.11 Å³ per atom, 4.99 g/cm³", "Neighbours: Cu1 has 4 S at 2.31 Å [CuS₄ tetrahedron]. Cu2 has 3 S (2 at 2.26 and 1 at 2.28 Å) [distorted CuS₃ trigonal plane]. Sb has 3 S at 2.42 Å [SbS₃ trigonal pyramid]. S1 has 6 Cu at 2.28 Å. S2 has 3 Cu (1 at 2.26 and 2 at 2.31 Å) and 1 Sb at 2.42 Å. The shortest Cu–Cu distance is 3.23 Å and Cu–Sb 3.40 Å.", "Formation energy: −0.371 eV per atom, from fcc Cu (space group Fm-3m), rhombohedral Sb (space group R-3m) and orthorhombic S₈ (space group Fddd).", "Magnetism: ferromagnetic, with a net moment of 2.00 μB per formula unit (μ₀M = 0.042 T). The moments within atomic spheres, whose radii are about 0.4 of each atom's shortest bond and so grow with it, are Cu1 0.14, Cu2 0.04, S2 0.06 μB. This order is the lowest that a search in r²SCAN found from 14 collinear starts. In r²SCAN itself, the best order with opposed spins lies 6.1 meV per magnetic atom above parallel spins.", "r²SCAN had relaxed the crystal to 18.87 Å³ per atom.", "Band gap (r²SCAN0): none, so it is a metal."]}, "run_times": {"this_calculation": ["r²SCAN single point, 9 runs (29 atoms): from 19 s (3×3×3 k-mesh) to 2.6 min (3×3×3 k-mesh, spin-polarised) on 4 vCPUs, summing to 14 min.", "r²SCAN single point, 17 runs: from 18 s (29 atoms, 6×6×6 k-mesh) to 6.2 min (29 atoms, 3×3×3 k-mesh, spin-polarised, light settings) on 16 vCPUs, summing to 32 min.", "r²SCAN relaxation (29 atoms, 5×5×5 k-mesh, spin-polarised, 7 steps): 2.6 min on 16 vCPUs (AMD EPYC).", "r²SCAN+U single point, 2 runs (29 atoms): 27 s (4×4×4 k-mesh, light settings) and 74 s (3×3×3 k-mesh, spin-polarised) on 4 vCPUs (AMD EPYC).", "r²SCAN+U single point, 9 runs: from 24 s (29 atoms, 4×4×4 k-mesh, spin-polarised, light settings) to 3.8 min (58 atoms, 32 k-points, spin-polarised, light settings) on 16 vCPUs, summing to 13 min.", "r²SCAN0 single point, 4 runs (29 atoms, 3×3×3 k-mesh): from 98 s to 5.1 min on 32 vCPUs, summing to 16 min.", "PBEsol+U single point (29 atoms, 2×2×2 k-mesh, spin-polarised): 33 s on 4 vCPUs (AMD EPYC).", "r²SCAN0 relaxation, 2 runs (29 atoms, 3×3×3 k-mesh, 6 steps): 6.3 min and 15 min (spin-polarised) on 32 vCPUs (AMD EPYC).", "Together these used 34 vCPU-hours."]}}